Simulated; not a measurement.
{"formula": "PtVO4", "space_group": "I4_1md", "property": "refractive index and optical absorption", "method": {"name": "r²SCAN by independent particles, moved to HSE06's gap, without excitons, local fields, phonons or spin–orbit coupling", "program": "dft", "known_error": "We have no test on magnets, and in our tests on 54 other crystals with direct gaps over 1.2 eV, it missed the refractive index measured below the gap by 3% on average."}, "notes": ["HSE06 can hold up moments and open a false gap in a compound that is really a metal, as many with one d electron or a mixed valence are.", "The onsets share the error of HSE06's gap. In our tests on seven magnetic oxides of Ti or V, HSE06's gap was 0.9 to 2.2 eV wider than the measured one.", "The remaining notes are on the crystal's structure and ground state.", "r²SCAN can choose the wrong magnetic order, or give one to a crystal that really has none."], "caution": "Some of these results are doubtful; see the notes after them.", "structure": {"cell": {"a": 6.37, "c": 6.118}, "sites": [["Pt", "4a", 0, 0, 0], ["V", "4a", 0, 0, 0.4966], ["O", "8b", 0, 0.3026, 0.5043], ["O", "8b", 0, 0.3102, 0.9894]], "relaxed_in": "r²SCAN", "starting_structure": "a calculated one from the Open Quantum Materials Database"}, "values": {"refractive_index_at_long_wavelengths": 2.89, "electronic_permittivity": 8.36, "refractive_index_at_589_nm": 3.24, "refractive_index_at_589_nm_by_polarisation": {"across c": 3.19, "along c": 3.35}, "birefringence_at_long_wavelengths": 0.173, "birefringence_at_589_nm": 0.179, "abbe_number": null, "onset_of_direct_absorption_at_1_per_μm_eV": 2.48, "onset_above_band_gap_eV": 0.39, "onset_of_direct_absorption_at_10_per_μm_eV": 2.77, "direct_absorption_at_589_nm_per_μm": 0, "efficiency_of_an_ideal_solar_cell_0.5_μm_thick_by_direct_absorption_percent": 11.1}, "ground_state": {"method": "r²SCAN", "program": "dft", "energy_above_hull_meV_per_atom": 36, "magnetic_order": "antiferromagnetic"}, "notes_on_the_results": {"notes": ["Every transition is moved up by 1.57 eV, which makes the least direct gap 2.36 eV, as in HSE06. The band gap in HSE06 is 2.08 eV, and without phonons nothing is absorbed between the two.", "The transition across r²SCAN's least direct gap is forbidden or nearly so: its Kane energy 2|p|²/m is under 0.01 eV. No transition at that point up to 3.0 eV higher has a mean Kane energy of 1 eV.", "Some polarisation reaches 1 per μm at 2.42 eV, and at 2.60 eV all of them do, a spread of 0.17 eV. By axis, it is first reached at 2.43 eV across c and 2.57 eV along c.", "Up to 9 eV, the mean ε₂, smoothed, has peaks of 10 at 3.2 eV, 9.8 at 3.8 eV and 8.8 at 7.8 eV.", "The mean index rises by 0.5392 from 656 to 486 nm, for an Abbe number of 4.2, which doesn't count, since the crystal absorbs at or near those wavelengths.", "Sunlight (AM1.5G) offers 12.8 mA/cm² above the band gap of 2.08 eV, of which a film 500 nm thick on a mirror, with no reflection at its front, absorbs 6.8 by direct transitions. With only the radiative loss of a perfect absorber with that gap, a film's efficiency would be 11.1%. That is as uncertain as the absorption near the edge.", "The shift exceeds the gap that it corrects, so the strength of the absorption near the edge is uncertain. Where that absorption is strong, the index is uncertain too, even at long wavelengths. In a magnet one shift for all transitions is crude, and those within an ion's own shell, which colour many such crystals, are missing. If p, d or f levels of Pt form a band edge, spin–orbit coupling mixes them, which can brighten a weak or forbidden transition, though not one that parity forbids, and can shrink the spread between polarisations.", "The order of its spins splits polarisations that the given structure makes alike, so the spread of the onsets is unsure, and the birefringence may owe something to that order.", "The remaining notes are on the crystal's structure and ground state.", "Without a U, the gap in r²SCAN of a compound with moments on an open d shell can be several times too narrow."]}, "run_times": {"this_property": ["HSE06 single point with band energies (24 atoms, 30 k-points, bands at 8 k-points, spin-polarised): 2.1 min on 16 vCPUs (AMD EPYC).", "r²SCAN single point with independent-particle optics, 2 runs (24 atoms, 180 k-points, spin-polarised): 58 s (1 k-point for the optics, 70 empty bands) and 17 min (100 empty bands) on 16 vCPUs (AMD EPYC).", "Together these used 5.2 vCPU-hours."]}}